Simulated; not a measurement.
{"formula": "Sn3Sb2As", "space_group": "I4/mmm", "property": "orbital make-up of the electronic states", "method": {"name": "r²SCAN+rVV10, with Löwdin's projections of the states", "program": "our DFT code", "known_error": "In our tests on 61 crystals, our DFT code and VASP agreed within 0.05 eV on a centre and 1 point on a share nine times in ten, but another choice of orbitals often changes a share by 10 to 60% of itself, and typically moves a centre by 0.1 eV, or by 0.3 for an early metal's d and 0.7 for a metal's p."}, "notes": ["Our DFT code projects the states on free atoms' orbitals, made orthogonal by Löwdin's method, and our own script averages over energy, so counts and shares are approximate.", "A shell's centre is the mean energy of the middle 80% of its filled states, over all its element's atoms, and its marks are the means around their 10% and 90% points. Its count includes its share of the bonds, so a formally empty shell has one too.", "Energies are from the Fermi level, and states are counted down to −17 eV. A shell may have gaps between its marks, so its centre is a mean and needn't be a level. Weight in a distant band can pull a mark far out, and the centre too.", "Densities of states are of both spins, and are converged to about 5%, except beside narrow peaks and in dips. Those at the Fermi level are averaged over about 0.1 eV, so beside a steep edge they take in its tail.", "The rest of the states lies in shells that aren't named, such as most elements' outer s, or in no orbital, as between the atoms.", "These states are calculated without spin–orbit coupling, which would split Sb 5p and Sn 5p."], "values": {"filled_shells": {"Sn 5s": {"electrons_per_atom": 1.6, "centre_eV": -6.86, "lower_mark_eV": -10.9, "upper_mark_eV": -2.0}, "Sn 5p": {"electrons_per_atom": 2.3, "centre_eV": null, "lower_mark_eV": null, "upper_mark_eV": -0.8}, "Sb 5s": {"electrons_per_atom": 1.6, "centre_eV": -9.21, "lower_mark_eV": -11.3, "upper_mark_eV": -4.0}, "Sb 5p": {"electrons_per_atom": 3.3, "centre_eV": -3.07, "lower_mark_eV": -7.4, "upper_mark_eV": -0.7}, "As 4s": {"electrons_per_atom": 1.7, "centre_eV": -10.55, "lower_mark_eV": -12.1, "upper_mark_eV": -5.1}, "As 4p": {"electrons_per_atom": 3.6, "centre_eV": -2.82, "lower_mark_eV": -6.9, "upper_mark_eV": -0.7}}, "states_at_the_fermi_level_per_eV_per_atom": 0.36, "mean_states_per_eV_per_atom_in_ranges_from_the_fermi_level": {"−1.5 to 0 eV": 0.53, "−0.3 to 0 eV": 0.38, "0 to 0.3 eV": 0.33, "0 to 1.5 eV": 0.35}, "shares_at_the_fermi_level_percent": {"Sb 5p": 33, "Sn 5p": 31, "Sn 5s": 15, "As 4p": 13, "Sb 5s": 3, "As 4s": 1, "the rest": 3}, "states_at_the_fermi_level_per_eV_per_atom_of_its_element": {"Sn 5s": 0.11, "Sn 5p": 0.22, "Sb 5s": 0.03, "Sb 5p": 0.35, "As 4s": 0.03, "As 4p": 0.28}}, "structure": {"cell": {"a": 4.239, "c": 17.926}, "sites": [["Sn", "2a", 0, 0, 0], ["Sn", "4e", 0, 0, 0.3422], ["Sb", "4e", 0, 0, 0.168], ["As", "2b", 0, 0, 0.5]], "relaxed_in": "r²SCAN+rVV10", "starting_structure": "a calculated one from the Alexandria database"}, "ground_state": {"method": "r²SCAN+rVV10", "program": "our DFT code", "energy_above_hull_meV_per_atom": 29, "magnetic_order": "none"}, "notes_on_the_results": {"notes": ["Part of Sn 5p lies far down, among the s bands, which pull its lower mark down to −10.5 eV, and can pull its centre too, which comes out at −3.73 eV, so neither is given as a value.", "Within 1.5 eV of the Fermi level the density of states, per eV and atom and averaged over about 0.1 eV, is highest (0.59) at −0.95 eV. Within 1.5 eV of the Fermi level it is lowest (0.23) at +1.35 eV."]}, "run_times": {"this_property": ["Our DFT code, r²SCAN+rVV10 single point with density of states (6 atoms, 9×9×9 k-mesh, 16×16×16 k-mesh for the density of states): 19 s on 16 vCPUs (AMD EPYC)."]}}